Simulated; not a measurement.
{"formula": "Cs3NaBe2F8", "space_group": "P-3m1", "property": "effective masses", "method": {"name": "r²SCAN without spin–orbit coupling or phonons, as the bare bands' conductivity masses, averaged over each edge's carriers at 300 K", "program": "The DFT code and BoltzTraP2 26.3.1", "known_error": "We have no test on bands as narrow as its holes', whose masses depend strongly on the functional, and whose real carriers often hop as small polarons, while in our tests the electrons' masses of 12 semiconductors were 8% off HSE06's."}, "notes": ["A carrier's mass is the harmonic mean over directions.", "The distance to the next band is the least at one k-point, among the states within 0.1 eV of the edge.", "The remaining notes are on the crystal's structure and ground state.", "The gap of a halide in r²SCAN is typically 25 to 35% too narrow, by our tests."], "values": {"electron_mass_mₑ": 0.5, "electron_masses_by_direction_mₑ": {"in the ab plane": 0.49, "along c": 0.51}, "electron_density_of_states_mass_mₑ": 0.49, "effective_density_of_conduction_states_at_300_K_per_cm3": 8.6e+18, "conduction_bottom_at": "Γ", "distance_to_the_next_conduction_band_eV": 0.94, "hole_mass_mₑ": 10, "hole_masses_by_direction_mₑ": {"in the ab plane": 18, "along c": 5.5}, "hole_density_of_states_mass_mₑ": 14, "effective_density_of_valence_states_at_300_K_per_cm3": 1.3e+21, "valence_top_at": "K", "distance_to_the_next_valence_band_eV": 0.0}, "structure": {"cell": {"a": 5.931, "c": 7.857}, "sites": [["Cs", "1a", 0, 0, 0], ["Cs", "2d", "1/3", "2/3", 0.3026], ["Na", "1b", 0, 0, 0.5], ["Be", "2d", "1/3", "2/3", 0.7369], ["F", "2d", "1/3", "2/3", 0.9311], ["F", "6i", 0.1896, 0.8104, 0.6677]], "relaxed_in": "r²SCAN", "starting_structure": "a calculated one, made by putting other elements into a structure from the Materials Project or the Crystallography Open Database and relaxing it with the learned potential PET-OMat"}, "ground_state": {"method": "r²SCAN", "program": "dft", "energy_above_hull_meV_per_atom": 5, "magnetic_order": "none"}, "run_times": {"this_property": ["r²SCAN single point with band energies, 2 runs (14 atoms, 48 k-points): 12 s (bands at 38 k-points) and 14 s (bands at 58 k-points) on 4 vCPUs (Intel Xeon).", "r²SCAN single point with band energies, 3 runs (14 atoms, 48 k-points): from 4 s (bands at 224 k-points) to 12 s (bands at 320 k-points) on 16 vCPUs, summing to 22 s.", "BoltzTraP2, band interpolation and Boltzmann transport (14 atoms, 12 bands, 280 irreducible k-points): 6 s on 4 vCPUs (Intel Xeon).", "Together these used 8.0 vCPU-minutes."]}}